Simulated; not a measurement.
{"formula": "YNi2Al3", "space_group": "P6/mmm", "property": "surface energy and work function", "of": {"face": "(1 0 -1 0)", "terminations": ["2 Al, with Ni at 1.07 Å beneath it as cut", "Ni, with Y at 0.22 Å beneath it as cut"]}, "method": {"name": "r²SCAN on a slab", "program": "dft", "known_error": "In our r²SCAN tests, work functions were 0.2 eV too low on average and up to 0.7 (37 faces of 16 crystals), and five elements' mean surface energies within 21% of measurement; compounds' are untested."}, "notes": ["The slab has no spin, so any moment that Ni would take up at the face is left out.", "The surface stress is rough: in our test on one face of a metal, it went from 0.8 to 1.9 N/m with the mesh and the thickness.", "The cut breaks 22.0 Y–Al (3.17 to 3.29 Å), 11.0 Al–Al (2.72 Å), 11.0 Ni–Al (2.49 Å) and 11.0 Y–Ni (3.12 Å) bonds per nm², for the two new faces together.", "The slab's two sides differ, so its energy and stress are their means, and any pair of numbers is in the order of the terminations.", "The slab is bare and stoichiometric. A learned potential (PET-OMat) chose its cut and starting positions, from which r²SCAN relaxed it, with its middle held. A reconstruction may have been missed, and no other thickness was tried."], "values": {"mean_surface_energy_J_per_m2": 1.75, "work_function_eV": [4.59, 3.36], "mean_tensile_surface_stress_averaged_over_directions_N_per_m": 1.1, "outer_atoms_move_out_from_slab_middle_A": [{"Al": -0.13}, {"Ni": -0.24}]}, "structure": {"cell": {"a": 8.975, "c": 4.047}, "sites": [["Y", "1a", 0, 0, 0], ["Y", "2d", "1/3", "2/3", 0.5], ["Ni", "6l", 0.1809, 0.3618, 0], ["Al", "3f", 0.5, 0, 0], ["Al", "6k", 0.2971, 0, 0.5]], "relaxed_in": "r²SCAN", "starting_structure": "a calculated one from the Materials Project", "slab": {"atoms": 36, "thickness_A": 15.5, "surface_cell": {"a": 4.05, "b": 8.97, "gamma": 90.0}}}, "ground_state": {"method": "r²SCAN", "program": "dft", "energy_above_hull_meV_per_atom": 0, "magnetic_order": "none"}, "notes_on_the_results": {"notes": ["Another cut of this face gives 1.77 J/m²."]}, "run_times": {"this_property": ["The learned potential PET-OMat, first guess at the structure, which DFT may not use (18 atoms): 10 s on 4 vCPUs (AMD EPYC).", "The learned potential PET-OMat, screening and relaxations of candidate slabs, 4 runs (at most 112 atoms): from 28 s (1 face) to 2.6 min (9 faces) on 16 vCPUs, summing to 6.3 min.", "r²SCAN relaxation in a fixed cell, 5 runs (cell with vacuum): from 26 s (54 atoms, 25 k-points, 5 steps) to 2.5 min (108 atoms, 15 k-points, 5 steps) on 16 vCPUs (AMD EPYC), summing to 6.0 min.", "r²SCAN single point, 10 runs: from 12 s (18 atoms, 833 k-points) to 3.6 min (108 atoms, 28 k-points, cell with vacuum) on 16 vCPUs (AMD EPYC), summing to 12 min.", "Together these used 6.4 vCPU-hours.", "These runs were for 5 cuts of its faces together."]}}